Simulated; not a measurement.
{"material": "HfO2 with Si on 6.25% of the cation sites, as a (001) film at +1% biaxial strain", "series": ["Fluorite oxides with 2 Si on cation sites, in a cell of 32 formula units, as a (001) film at +1% strain: the host changes", "HfO2 with 2 Si on cation sites, in a cell of 32 formula units, as a (001) film: the strain changes", "HfO2 with 2 X on cation sites, in a cell of 32 formula units, as a (001) film at +1% strain: the element X changes"], "method": "Plane-wave PAW DFT in our DFT code, with static nuclei, in a neutral periodic cell of 32 formula units, Hf30Si2O64. Structures were searched with the learned potential PET-MAD, which also proposed the steps, and relaxed on r²SCAN+rVV10's forces at the k-point (¼, ¼, ¼). Values in r²SCAN, PBEsol and LDA are each relaxed again in that functional, on its own lattice, and HSE06's are single points on the r²SCAN+rVV10 structures. Energies, gaps and charges are taken on four k-points that include Γ, after a search for lower electronic states, which also tries spin in the main method, and in the others if the gap is narrow. A gap is between the last filled and the first empty level there, a defect's included. The smooth cutoff is centred at 570 eV, or 510 eV in HSE06. The film is a bulk cell with no surfaces, whose plane is held at this strain from the same composition's stress-free polar phase (positive is tensile). It can stretch and shear out of that plane. The polar phase's long axis is a, its polar and spacer layers alternate along b, and its polar axis is c. Space groups are those of the pure oxides. The starting state was tested for a plateau by relaxing its atoms further, towards 0.001 eV/Å, and then its cell if they moved, and any fall of over 0.5 meV per formula unit was kept. The reversed states and any minimum on a route weren't tested so. The cations are in one fixed quasi-random arrangement. Coordinations are Hoppe's effective ones, with their weighted bond lengths. The dopants' and vacancies' sites aren't searched again in the reversed state, so it can differ in energy. Uniform reversal is a climbing elastic band on which the rows of anions along c are held in step, as is the ions' net shift along a and b. The atoms are otherwise free. A barrier is its top over the starting state. That top wasn't tested for a second unstable direction, so a lower way may lie beside it. The polarisation is half the charge that a reversal moves along c, by Berry phases. Those phases, and the images' and the reversed state's energies, are at (¼, ¼, ¼). The steepest slope is the field along c at which the band's own path would run downhill throughout. Nothing is relaxed in a field, so it only estimates the intrinsic coercive field. Real films switch by nuclei and moving walls, at lower fields. The free path holds no atoms, and its barrier depends on the cell's size. It was searched with PET-MAD, on which its way between the saddles rests. The other methods have only the saddle that is highest in the main one.", "known_errors": ["The checks against measurements give mean differences, for r²SCAN+rVV10 unless another method is named. Our marks were set beforehand. A value's is in brackets, and changes between compositions or stresses have to be within 50% of their size, with 80% going the right way.", "The polarisation by the tetragonal route, against spontaneous ones inferred from Y-doped HfO2 films: 12% off on 3 values (mark 20%). This met our marks.", "That polarisation, against √3 times the remanent one of (111) HfO2 films with Ce, Y or Zr: 2.1 times as large on 5 values (mark 20%); the changes are 46% off; 2 of 2 go the right way. This missed our marks. A remanent value counts only the part of a film that is polar and switches.", "The steepest slope of a uniform reversal's energy against its polarisation, on the route where it's least, against the coercive fields along c of (111) HfO2 films with Ce, Y or Zr: 7.7 times as large on 5 values (mark 50%). This missed our marks. Films switch by nuclei and moving walls.", "Barriers have no measured values. Other dopants weren't checked, nor the effects of vacancies or strain.", "VASP's r²SCAN+rVV10 differs by 4% on 22 barriers (of 74 meV per formula unit on average).", "In undoped crystals, on 24 barriers (of 106 meV per formula unit on average), the differences from the RPA are 5% for r²SCAN+rVV10, 7% for r²SCAN, 5% for PBEsol, 9% for LDA and 12% for HSE06.", "The free path is searched twice, the second time harder, and the lower sound one is kept. ", "Our DFT code warns that the Berry phases' mesh is coarse, but 2×2×4 k-points changed 15 polarisations by 0.3% at most.", "Another quasi-random arrangement of the dopants changed 48 uniform barriers by 11% on average, and 37 meV per formula unit at most."], "doubts": ["Some of these results are doubtful; see the notes after them."], "starting_state": {"r²SCAN+rVV10": {"a_b_c_A": [5.323, 5.037, 4.996], "angles_deg": [90.4, 89.2, 90.0], "volume_per_cation_site_A3": 33.49, "by_element": {"Si": {"coordination": 4.9, "bond_A": 1.758, "bader_charge_e": 3.3}, "Hf": {"coordination": 6.3, "bond_A": 2.117, "bader_charge_e": 2.73}, "O": {"coordination": 3.0, "bond_A": 2.074, "bader_charge_e": -1.38}}, "mean_anion_shifts_from_fluorite_A": {"tetragonal_along_a": 0.402, "polar_along_c": 0.187, "antipolar_along_c": 0.235}, "mean_stress_in_the_plane_GPa": 3.6}, "gap_eV": {"r²SCAN+rVV10": 4.9, "HSE06": 6.08}}, "uniform_reversal": {"by the tetragonal structure": {"motion": "The threefold oxygens go back through their fluorite sites, and the same layers end polar.", "barrier_meV_per_formula_unit": {"r²SCAN+rVV10": 26.4, "LDA": 33.1, "HSE06": 25.6}, "polarisation_uC_per_cm2": {"r²SCAN+rVV10": 35.7, "PBEsol": 36.7, "LDA": 40.7}, "steepest_slope_as_a_field_there_and_back_MV_per_cm": {"r²SCAN+rVV10": [10.6, 20.0], "LDA": [12.6, 18.5]}, "reversed_state's_energy_meV_per_formula_unit": {"r²SCAN+rVV10": 14.5, "PBEsol": 12.7, "LDA": 13.3}, "no_field": "In PBEsol the band takes another way, or is too irregular for one.", "r²SCAN+rVV10": {"tetragonal_minimum": "a distorted one, in which only 30% of the Hf and Zr that could have eight bonds keep them", "note": "A structure on the way lies below both polar states, so they're only metastable against it.", "anions'_mean_travel_against_the_cations_A": 0.398, "effective_charge_of_an_anion_over_that_travel_e": -1.88, "images": {"charge_switched_uC_per_cm2": [0.0, 4.7, 9.6, 14.5, 21.6, 27.4, 30.2, 34.3, 41.8, 50.5, 59.7, 66.5, 71.4], "energy_meV_per_formula_unit": [0.0, 4.3, 9.0, 10.1, 7.3, -7.1, -17.9, -11.3, 4.7, 20.4, 26.7, 21.2, 14.5], "largest_force_left_eV_per_A": 0.08}}, "top": {"r²SCAN+rVV10": {"a_b_c_A": [5.323, 5.037, 5.004], "angles_deg": [90.1, 88.7, 90.0], "volume_per_cation_site_A3": 33.54, "by_element": {"Si": {"coordination": 4.0, "bond_A": 1.701, "bader_charge_e": 3.29}, "Hf": {"coordination": 6.1, "bond_A": 2.108, "bader_charge_e": 2.73}, "O": {"coordination": 2.8, "bond_A": 2.057, "bader_charge_e": -1.38}}, "mean_anion_shifts_from_fluorite_A": {"tetragonal_along_a": 0.394, "polar_along_c": -0.144, "antipolar_along_c": -0.172}, "mean_stress_in_the_plane_GPa": 2.1}, "gap_eV": {"r²SCAN+rVV10": 4.93, "HSE06": 6.11}}}, "with the layers changing roles": {"motion": "The spacer layers turn polar as the polar ones turn into spacers. Halfway is the Pbcn structure, or the tetragonal one where the antipolar shift vanishes.", "barrier_meV_per_formula_unit": {"r²SCAN+rVV10": 10.3, "PBEsol": 8.1, "HSE06": 4.6}, "HSE06_along_the_band": {"about": "The r²SCAN+rVV10 top is image 2, where the start is 0. HSE06 was run on each inner image whose r²SCAN+rVV10 energy over the start is positive and exceeds 80% of HSE06's at that top, and its highest counts as its top. Its own path wasn't relaxed.", "energy_by_image_meV_per_formula_unit": {"1": 2.1, "2": 4.6, "3": -3.4, "8": 1.2, "9": 1.8, "10": 3.6}}, "polarisation_uC_per_cm2": {"r²SCAN+rVV10": 35.2, "PBEsol": 36.1, "LDA": 40.0}, "steepest_slope_as_a_field_there_and_back_MV_per_cm": {"r²SCAN+rVV10": [16.7, 21.5], "PBEsol": [18.6, 25.3]}, "reversed_state's_energy_meV_per_formula_unit": {"r²SCAN+rVV10": 1.1, "PBEsol": -1.1, "LDA": -1.9}, "no_field": "In LDA the band takes another way, or is too irregular for one.", "antipolar_shift_near_halfway_A": {"r²SCAN+rVV10": 0.25, "PBEsol": 0.25, "LDA": 0.27}, "r²SCAN+rVV10": {"note": "A structure on the way lies below both polar states, so they're only metastable against it.", "anions'_mean_travel_against_the_cations_A": 0.394, "effective_charge_of_an_anion_over_that_travel_e": -1.87, "images": {"charge_switched_uC_per_cm2": [0.0, 5.0, 13.8, 20.7, 29.3, 32.6, 37.5, 43.9, 50.7, 59.0, 64.2, 68.3, 70.4], "energy_meV_per_formula_unit": [0.0, 4.3, 10.4, 5.5, -12.3, -27.1, -17.3, 2.3, 8.9, 5.5, 2.7, 1.1], "largest_force_left_eV_per_A": 0.06}}, "top": {"r²SCAN+rVV10": {"a_b_c_A": [5.323, 5.037, 5.03], "angles_deg": [90.6, 86.0, 90.0], "volume_per_cation_site_A3": 33.63, "by_element": {"Si": {"coordination": 4.7, "bond_A": 1.75, "bader_charge_e": 3.3}, "Hf": {"coordination": 6.1, "bond_A": 2.105, "bader_charge_e": 2.73}, "O": {"coordination": 2.9, "bond_A": 2.063, "bader_charge_e": -1.38}}, "mean_anion_shifts_from_fluorite_A": {"tetragonal_along_a": 0.404, "polar_along_c": 0.11, "antipolar_along_c": 0.202}, "mean_stress_in_the_plane_GPa": 1.4}, "gap_eV": {"r²SCAN+rVV10": 5.1, "HSE06": 6.29}}}, "across the cation planes": {"motion": "The threefold oxygens go on through a plane of cations, by the Pbcm structure. That moves charge the opposite way to the other two routes.", "barrier_meV_per_formula_unit": {"r²SCAN+rVV10": 206.7, "PBEsol": 205.3, "LDA": 201.5, "HSE06": 230.9}, "polarisation_uC_per_cm2": {"r²SCAN+rVV10": 84.3, "PBEsol": 83.5, "LDA": 82.0}, "steepest_slope_as_a_field_there_and_back_MV_per_cm": {"r²SCAN+rVV10": [21.0, 22.3], "PBEsol": [21.7, 22.5], "LDA": [22.4, 23.6]}, "reversed_state's_energy_meV_per_formula_unit": {"r²SCAN+rVV10": 1.2, "PBEsol": -0.9, "LDA": -1.6}, "r²SCAN+rVV10": {"anions'_mean_travel_against_the_cations_A": 0.855, "effective_charge_of_an_anion_over_that_travel_e": -2.06, "images": {"charge_switched_uC_per_cm2": [0.0, 8.5, 19.0, 32.2, 47.7, 63.6, 82.0, 100.2, 117.8, 134.0, 148.0, 159.7, 168.6], "energy_meV_per_formula_unit": [0.0, 12.4, 42.5, 92.8, 158.4, 194.9, 206.7, 196.5, 164.5, 118.9, 60.6, 15.6, 1.2], "largest_force_left_eV_per_A": 0.06}}, "top": {"r²SCAN+rVV10": {"a_b_c_A": [5.323, 5.037, 4.916], "angles_deg": [90.3, 89.9, 90.0], "volume_per_cation_site_A3": 32.95, "by_element": {"Si": {"coordination": 4.0, "bond_A": 1.671, "bader_charge_e": 3.28}, "Hf": {"coordination": 6.3, "bond_A": 2.129, "bader_charge_e": 2.72}, "O": {"coordination": 2.9, "bond_A": 2.063, "bader_charge_e": -1.38}}, "mean_anion_shifts_from_fluorite_A": {"tetragonal_along_a": 0.376, "polar_along_c": 0.595, "antipolar_along_c": 0.596}, "mean_stress_in_the_plane_GPa": 6.2}, "gap_eV": {"r²SCAN+rVV10": 4.58, "HSE06": 5.63}}}}, "easiest_uniform_route": {"r²SCAN+rVV10": "with the layers changing roles", "HSE06": "with the layers changing roles"}, "lowest_free_path_found": {"search": "PET-MAD relaxed 14 paths, towards 3 reversed states. The one that was kept, by its r²SCAN+rVV10 top, began as the route with the layers changing roles, taken as a moving front. It has 3 high summits in PET-MAD, of which r²SCAN+rVV10 refined 1.", "barrier_meV_per_formula_unit": {"r²SCAN+rVV10": 2.5, "HSE06": 1.2}, "PET-MAD": {"deepest_well_on_the_way_under_both_polar_states_meV_per_formula_unit": 50}, "r²SCAN+rVV10": {"barrier_eV_per_cell": 0.08, "barrier_over_the_lowest_uniform_one": 0.24, "rows_of_oxygen_at_the_top": {"under a fifth of the way": 0, "on their way": 4, "over four fifths of the way": 12}}, "top": {"r²SCAN+rVV10": {"a_b_c_A": [5.323, 5.037, 5.004], "angles_deg": [90.7, 87.4, 90.0], "volume_per_cation_site_A3": 33.51, "by_element": {"Si": {"coordination": 5.3, "bond_A": 1.802, "bader_charge_e": 3.3}, "Hf": {"coordination": 6.3, "bond_A": 2.115, "bader_charge_e": 2.73}, "O": {"coordination": 3.0, "bond_A": 2.081, "bader_charge_e": -1.38}}, "mean_anion_shifts_from_fluorite_A": {"tetragonal_along_a": 0.417, "polar_along_c": -0.17, "antipolar_along_c": 0.275}, "mean_stress_in_the_plane_GPa": 3.1}, "gap_eV": {"r²SCAN+rVV10": 4.94, "HSE06": 6.13}}}, "changes": {"from": "HfO2 with Si on 6.25% of the cation sites, as a (001) film at 0% biaxial strain", "the barrier to uniform reversal by the tetragonal structure, in meV per formula unit": {"r²SCAN+rVV10": -6.4, "LDA": -10.8, "HSE06": -4.8, "methods_agree_on_the_sign": "yes among these, but the polar phase isn't kept in r²SCAN, and there is no value in PBEsol"}, "the barrier to uniform reversal with the layers changing roles, in meV per formula unit": {"r²SCAN+rVV10": -14.7, "HSE06": -10.0, "methods_agree_on_the_sign": "yes among these, but the polar phase isn't kept in r²SCAN, and there is no value in PBEsol and LDA", "note": "The other case's record lists a doubt on this."}, "the barrier to uniform reversal across the cation planes, in meV per formula unit": {"r²SCAN+rVV10": 7.7, "PBEsol": 5.2, "LDA": 14.8, "HSE06": 10.2, "methods_agree_on_the_sign": "yes among these, but the polar phase isn't kept in r²SCAN"}, "the barrier on the lowest free path found, in meV per formula unit": {"r²SCAN+rVV10": -14.1, "methods_agree_on_the_sign": "yes among these, but the polar phase isn't kept in r²SCAN, and there is no value in PBEsol and LDA", "note": "In the other case HSE06's point may lie under its own top. Its record lists a further doubt on this."}, "the polarisation that reverses by the tetragonal structure, in μC/cm²": {"r²SCAN+rVV10": -5.9, "PBEsol": -5.8, "LDA": -5.4, "methods_agree_on_the_sign": "yes among these, but the polar phase isn't kept in r²SCAN"}, "the polarisation that reverses across the cation planes, in μC/cm²": {"r²SCAN+rVV10": 3.1, "PBEsol": 3.0, "LDA": 2.6, "methods_agree_on_the_sign": "yes among these, but the polar phase isn't kept in r²SCAN"}}, "r²SCAN+rVV10_structure_at_the_top_with_the_layers_changing_roles": {"cell_A": [[10.646, 0.0, 0.0], [0.0, 10.075, 0.0], [0.704, -0.107, 10.035]], "fractional_positions": {"Si": "0.0357 0.9815 0.0051; 0.2468 0.5107 0.2634", "Hf": "0.0199 0.9992 0.5063; 0.9866 0.2188 0.2319; 0.9811 0.2329 0.7506; 0.0229 0.4844 0.0099; 0.0067 0.4996 0.5006; 0.9867 0.7371 0.2551; 0.9851 0.7432 0.7606; 0.2398 0.0181 0.2505; 0.2284 0.0106 0.7561; 0.2620 0.2719 0.0246; 0.2528 0.2642 0.5077; 0.2324 0.5145 0.7477; 0.2650 0.7499 0.0170; 0.2528 0.7463 0.5003; 0.5077 0.9933 0.0162; 0.5075 0.9992 0.5058; 0.4934 0.2443 0.2589; 0.4730 0.2396 0.7545; 0.5199 0.5039 0.0082; 0.5195 0.4918 0.5142; 0.4936 0.7370 0.2540; 0.4755 0.7399 0.7465; 0.7388 0.0026 0.2460; 0.7216 0.0150 0.7480; 0.7558 0.2587 0.0032; 0.7719 0.2495 0.5020; 0.7442 0.5055 0.2506; 0.7357 0.5187 0.7483; 0.7648 0.7628 0.0100; 0.7668 0.7577 0.5122", "O": "0.1461 0.1146 0.1090; 0.0992 0.1381 0.3709; 0.1391 0.1356 0.6273; 0.0589 0.0950 0.8734; 0.0970 0.3576 0.1380; 0.1824 0.4173 0.3885; 0.0909 0.3824 0.6379; 0.1747 0.3875 0.8966; 0.1720 0.6014 0.1471; 0.0927 0.6494 0.3895; 0.1346 0.6362 0.6307; 0.0958 0.6317 0.8852; 0.0825 0.8789 0.1469; 0.1789 0.9020 0.4091; 0.0785 0.8934 0.6624; 0.1738 0.9020 0.9256; 0.3939 0.1367 0.1262; 0.3449 0.1237 0.3769; 0.3842 0.1101 0.6280; 0.3188 0.1403 0.8735; 0.3363 0.3989 0.1758; 0.4249 0.3515 0.4212; 0.3326 0.3584 0.6631; 0.4253 0.3574 0.9236; 0.4158 0.6460 0.1037; 0.3334 0.6173 0.3475; 0.3849 0.6119 0.6130; 0.3401 0.6225 0.8694; 0.3436 0.8747 0.1583; 0.4233 0.8439 0.4187; 0.3202 0.8494 0.6663; 0.4192 0.8586 0.9088; 0.6484 0.1300 0.1209; 0.5948 0.1232 0.3683; 0.6353 0.1428 0.6196; 0.5731 0.1232 0.8730; 0.5943 0.3871 0.1563; 0.6754 0.3870 0.4087; 0.5816 0.3980 0.6731; 0.6792 0.4048 0.9096; 0.6566 0.6295 0.1237; 0.5934 0.6176 0.3695; 0.6387 0.6388 0.6206; 0.5920 0.6358 0.8692; 0.5896 0.8879 0.1615; 0.6739 0.8950 0.4145; 0.5747 0.8968 0.6634; 0.6757 0.9048 0.9174; 0.9142 0.0756 0.1012; 0.8468 0.1187 0.3579; 0.8890 0.1143 0.6124; 0.8197 0.1459 0.8508; 0.8417 0.3423 0.1583; 0.9315 0.3512 0.3971; 0.8386 0.3645 0.6512; 0.9254 0.3594 0.9052; 0.9070 0.5991 0.1322; 0.8460 0.6153 0.3813; 0.8913 0.6189 0.6281; 0.8420 0.6333 0.8740; 0.8275 0.8347 0.1815; 0.9254 0.8578 0.4148; 0.8283 0.8577 0.6731; 0.9378 0.8660 0.9327"}}, "notes_on_the_results": {"doubts": ["The cell that is listed as the polar phase is strongly distorted, and lies 27% of the way to the tetragonal phase. The other energies count from it.", "In r²SCAN, the polar phase relaxed to a structure nearer to the monoclinic phase. It ended 0.20 Å rms from the pure monoclinic phase, with 0 atoms over 0.7 Å from its sites, and 28% of the way to the Pbcn phase.", "In PBEsol the band by the tetragonal structure settled on another way than in r²SCAN+rVV10, so its top (18.1 meV per formula unit) isn't counted as this route's barrier.", "In r²SCAN+rVV10 the band with the layers changing roles passes through a structure 27 meV per formula unit below both polar states. The barrier that is given counts from the start, and the climb out of that structure is larger.", "In LDA the band with the layers changing roles settled on another way than in r²SCAN+rVV10, so its top (10.9 meV per formula unit) isn't counted as this route's barrier.", "In PET-MAD the free path passes through a structure 50 meV per formula unit below both polar states. The barrier that is given counts from the start, and the climb out of that structure is larger.", "The structure found as the free path's top lies no higher than an end of its path in PBEsol (-0.8 meV per formula unit) and LDA (-0.5 meV per formula unit), so it's no top there, and isn't given as a barrier."]}, "run_times": ["tighter r²SCAN+rVV10 relaxations of the phases in our DFT code, 6 runs (96 atoms): 96 to 157 s each on 8 vCPUs (AMD EPYC, AMD EPYC 9755, Intel Xeon).", "one route's r²SCAN+rVV10 relaxations and elastic bands in our DFT code, with starts and steps from PET-MAD, 4 runs (96 atoms): 937 to 2,269 s each on 8 vCPUs (AMD EPYC, Intel Xeon).", "a search for paths with PET-MAD, and its r²SCAN+rVV10 saddles in our DFT code, 2 runs (96 atoms): 1,075 to 1,326 s each on 16 vCPUs (AMD EPYC, Intel Xeon).", "r²SCAN+rVV10 single points in our DFT code, with a search for lower electronic states and Bader charges (96 atoms): 2,263 s on 8 vCPUs (Intel Xeon).", "the phases, bands and saddle relaxed again in r²SCAN, in our DFT code, with steps from PET-MAD (96 atoms): 878 s on 8 vCPUs (AMD EPYC).", "tighter r²SCAN relaxations of the phases in our DFT code (96 atoms): 460 s on 8 vCPUs (Intel Xeon).", "r²SCAN single points in our DFT code, with a search for lower electronic states (96 atoms): 425 s on 8 vCPUs (AMD EPYC).", "the phases, bands and saddle relaxed again in PBEsol, in our DFT code, with steps from PET-MAD (96 atoms): 7,194 s on 8 vCPUs (Intel Xeon).", "tighter PBEsol relaxations of the phases in our DFT code (96 atoms): 283 s on 8 vCPUs (Intel Xeon).", "PBEsol single points in our DFT code, with a search for lower electronic states (96 atoms): 278 s on 8 vCPUs (Intel Xeon).", "the phases, bands and saddle relaxed again in LDA, in our DFT code, with steps from PET-MAD (96 atoms): 4,950 s on 8 vCPUs (Intel Xeon).", "tighter LDA relaxations of the phases in our DFT code (96 atoms): 220 s on 8 vCPUs (Intel Xeon).", "LDA single points in our DFT code, with a search for lower electronic states (96 atoms): 223 s on 8 vCPUs (AMD EPYC).", "HSE06 single points in our DFT code, with a search for lower electronic states (96 atoms): 3,608 s on 16 vCPUs (Intel Xeon).", "r²SCAN+rVV10 single points in our DFT code, with a search for lower electronic states and Berry phases (96 atoms): 4,384 s on 8 vCPUs (Intel Xeon).", "PBEsol single points in our DFT code, with a search for lower electronic states and Berry phases (96 atoms): 921 s on 8 vCPUs (Intel Xeon).", "LDA single points in our DFT code, with a search for lower electronic states and Berry phases (96 atoms): 1,196 s on 8 vCPUs (Intel Xeon).", "HSE06 single points in our DFT code, with a search for lower electronic states (96 atoms): 56 s on one H100."]}